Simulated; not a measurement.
{"formula": "C4H12BN", "space_group": "P-1", "property": "band gap under pressure", "method": {"name": "r²SCAN+rVV10, from cells of slightly less and more volume with the shape and atoms relaxed, at 0 K", "program": "dft", "known_error": "In our tests of r²SCAN on nine mostly stiff crystals without moments, the gap's dE/d ln V was on average 1.0 eV from the measured one and its dE/dP 7 meV per GPa, though a soft crystal's error per GPa can be many times that."}, "notes": ["Its molecules, chains or layers are only weakly bound to one another, so the modulus, and any slope per GPa, is rough.", "The remaining notes are on the crystal's structure and ground state.", "In a crystal of molecules, the gap in r²SCAN+rVV10 was typically 35 to 45% narrower than by G₀W₀ in our tests."], "structure": {"cell": {"a": 5.178, "b": 5.47, "c": 9.651, "alpha": 80.46, "beta": 85.75, "gamma": 73.31}, "sites": [["C", "2i", 0.0764, 0.2612, 0.3709], ["C", "2i", 0.201, 0.0501, 0.2818], ["C", "2i", 0.2285, 0.6319, 0.6444], ["C", "2i", 0.2987, 0.5249, 0.7981], ["H", "2i", 0.1125, 0.8889, 0.3106], ["H", "2i", 0.1287, 0.183, 0.4803], ["H", "2i", 0.1714, 0.4183, 0.3404], ["H", "2i", 0.1886, 0.6567, 0.0251], ["H", "2i", 0.2273, 0.0025, 0.0722], ["H", "2i", 0.2388, 0.2889, 0.0963], ["H", "2i", 0.2243, 0.3538, 0.8288], ["H", "2i", 0.2645, 0.9242, 0.8716], ["H", "2i", 0.3072, 0.4854, 0.5755], ["H", "2i", 0.3227, 0.7879, 0.6069], ["H", "2i", 0.4189, 0.9763, 0.2941], ["H", "2i", 0.5179, 0.4542, 0.8081], ["B", "2i", 0.172, 0.7383, 0.8993], ["N", "2i", 0.1452, 0.1476, 0.1306]], "relaxed_in": "r²SCAN+rVV10", "starting_structure": "a measured one from the Crystallography Open Database"}, "values": {"gap_slope_with_pressure_meV_per_GPa": 122, "gap_slope_with_log_volume_eV": -1.34, "least_direct_gap_slope_with_log_volume_eV": null, "hydrostatic_bulk_modulus_GPa": 11.0}, "ground_state": {"method": "r²SCAN+rVV10", "program": "dft", "energy_above_hull_meV_per_atom": 164, "band_gap_eV": 5.83, "magnetic_order": "none"}, "notes_on_the_results": {"notes": ["With 2% less and more volume (steps of 0.02 in ln V), and the shape and atoms relaxed, the pressure changes by +0.24 and −0.20 GPa, which is a bulk modulus of 11.0 GPa. Each 1% of volume changes a by 0.33%, b by 0.26% and c by 0.26%, and the angles too.", "The r²SCAN+rVV10 gap changes by +26 meV when squeezed and by −28 meV when stretched, so dE/d ln V is −1.34 eV and dE/dP is 121.6 meV per GPa.", "The least direct gap is given no slope, since the cell folds the bands of a smaller one.", "The remaining notes are on the crystal's structure and ground state.", "Its volume ends 8% smaller than in the measured structure from which it began. The calculation leaves out thermal and zero-point expansion."]}, "run_times": {"this_property": ["r²SCAN+rVV10 relaxation in a fixed cell, 11 runs (36 atoms, 168 k-points): from 11 s (1 step) to 49 s (8 steps) on 16 vCPUs, summing to 4.6 min.", "r²SCAN+rVV10 single point with band energies, 3 runs (36 atoms, 40 k-points): from 6 s (bands at 103 k-points) to 9 s (bands at 97 k-points) on 16 vCPUs (AMD EPYC), summing to 22 s.", "Together these used 80 vCPU-minutes."]}}